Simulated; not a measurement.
{"formula": "CaInF5", "space_group": "C2/c", "property": "point defect", "of": {"defect": "In on Ca's site"}, "method": {"name": "HSE06 supercell at one k-point, with the atoms held where r²SCAN left them after a search in PBEsol, and corrected for its size", "program": "VASP 6.6.1, with our DFT code for the band gap and the permittivities, and pydefect 0.10.1 for the correction"}, "notes": ["Charges from +1 to −1 were calculated, in a supercell of 70 atoms whose images lie 10.4 Å apart. There, at one mean-value k-point, away from Γ, VASP relaxed twelve defect structures with PBEsol, and then, with r²SCAN, the best at each charge that the defect held. A relaxation stops, often at its first step in the second functional, once it is predicted to gain under 4 meV more in the first or 8 meV in the second, and that gain is counted. One that runs out of steps may have up to 50 meV left. The size correction (after Kumagai and Oba) uses a static permittivity of 4.7 to 9.2 by axis.", "Only the nearest neighbours are listed, so longer bonds may be left out.", "The remaining notes are on the crystal's structure and ground state.", "The gap of a halide in r²SCAN is typically 25 to 35% too narrow, by our tests."], "caution": "Some of these results are doubtful; see the notes after them.", "structure": {"cell": {"a": 9.325, "b": 6.735, "c": 7.945, "beta": 115.2}, "sites": [["Ca", "4e", 0, 0.4613, 0.25], ["In", "4a", 0, 0, 0], ["F", "4e", 0, 0.1044, 0.25], ["F", "8f", 0.0122, 0.3052, 0.9661], ["F", "8f", 0.2397, 0.025, 0.6255]], "relaxed_in": "r²SCAN", "starting_structure": "a calculated one, made by putting other elements into a structure from the Materials Project or the Crystallography Open Database and relaxing it with the learned potential PET-OMat"}, "values": {"host_band_gap_eV": 7.37, "stable_charges": [1, -1], "transition_levels": [{"charges": "+1/-1", "above_valence_band_eV": 5.79, "below_conduction_band_eV": 1.58}]}, "ground_state": {"method": "r²SCAN", "program": "our DFT code", "energy_above_hull_meV_per_atom": 32, "magnetic_order": "none"}, "notes_on_the_results": {"notes": ["VASP then ran HSE06 on three of the defect's structures and on the perfect cell, with the atoms held. Those are the states that were stable in r²SCAN or might become so, and the hybrid hasn't tested any other charge. The valence-band top is the perfect cell's highest level, moved by r²SCAN's step from its k-point to the true top, and the gap of 7.4 eV is HSE06's by our DFT code.", "As the Fermi level rises through the gap, the defect's charge goes from +1 to −1. (+1/−1) lies 5.79 eV above the valence-band top and 1.58 eV below the conduction-band bottom. It takes more than one electron at once (negative U), and there the charge 0 lies 0.18 eV higher.", "Counting from the valence-band top, the study from r²SCAN's energies, in the same gap, has (+1/−1) at 5.73 eV.", "At a charge of +1, it has 7 F at 2.06 to 2.30 Å, where Ca had 7 F at 2.20 to 2.53 Å. At a charge of −1, it has 4 F at 2.31 to 2.42 Å, where Ca had 7 F at 2.20 to 2.53 Å (of which 3 F are now 3.00 to 3.15 Å away), and one F atom has moved 1.1 Å away from the defect's site.", "HSE06 often makes so wide a gap too narrow, by a few tenths of an eV or, in the widest, by over 2 eV, so levels may lie further from one edge or both than is given, and one just inside the true gap may be missed.", "Another form of this crystal is 1 meV per atom lower, so this one may be unstable to a distortion that this supercell can't hold."], "on_the_method": {"known_error": "This sort of defect wasn't checked systematically, but donors' levels deeper than 0.1 eV were 0.3 eV from measured ones on average, and anion vacancies' 0.5 eV."}}, "run_times": {"this_property": ["Our DFT code, r²SCAN single point (14 atoms, 48 k-points): 11 s on 4 vCPUs (Intel Xeon).", "Our DFT code, HSE06 single point with band energies (14 atoms, 30 k-points, bands at 2 k-points): 34 s on 16 vCPUs (AMD EPYC).", "Our DFT code, r²SCAN single point with band energies (14 atoms, 98 k-points, bands at 4 k-points): 17 s on 4 vCPUs (Intel Xeon).", "Our DFT code, r²SCAN DFPT Γ-point phonons, permittivity and Born charges with their ground state (14 atoms, 48 k-points, further k-points of its own for the field's response): 26 s on 16 vCPUs (AMD EPYC).", "pydefect, finite-size charge corrections, 13 runs: 2 to 4 s each on 4 vCPUs (Intel Xeon), summing to 30 s.", "Its runs, timed or not, include those on the perfect crystal, and the semilocal search for the defect's structures."]}}